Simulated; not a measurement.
{"formula": "La12Ir6Sn", "space_group": "Im-3", "property": "Mössbauer parameters", "of": {"nucleus": "193Ir"}, "method": {"name": "r²SCAN", "program": "dft", "known_error": "These runs use's own PAW data, which differ from the ground state's."}, "notes": ["Spin–orbit coupling is left out, which can move the gradients at and beside Ir and Sn. In our tests it moved some heavy elements' by next to nothing, and Bi's in Bi₂Se₃ by over half."], "values": {"sites": {"Ir": {"isomer_shift_mm_per_s": 2.67, "quadrupole_splitting_mm_per_s": 4.8, "Vzz_1e21_V_per_m2": 29.7, "asymmetry": 0.53, "Vzz_axis": "along ⟨100⟩"}}}, "structure": {"cell": {"a": 10.441}, "sites": [["La", "24g", 0, 0.1851, 0.3119], ["Ir", "12e", 0.1331, 0, 0.5], ["Sn", "2a", 0, 0, 0]], "relaxed_in": "r²SCAN", "starting_structure": "a guess, made by putting other elements into a known structure and scaling its cell"}, "ground_state": {"method": "r²SCAN", "program": "dft", "energy_above_hull_meV_per_atom": 65, "magnetic_order": "none"}, "notes_on_the_results": {"notes": ["The parameters are for atoms at rest. Velocities are for the γ ray of 73 keV. The splitting has the sign of eQVzz, for the ground level's tabulated quadrupole moment Q of +751 mb (Stone, IAEA, INDC(NDS)-0833, 2021).", "By Löwdin's projections in the DFT code, Ir's d orbitals hold 8.11 electrons, and dxy + dx²−y² − (dxz + dyz)/2 − dz² is 0.00, with z along the axis of Vzz. These counts move charge from anions to cations, so they compare only between sites with like neighbours, and to about 0.03 electron. A positive imbalance makes Vzz more positive, but uneven p orbitals, which aren't counted, often outweigh it.", "The isomer shift is against Ir metal, from the density at the nucleus by a straight line that is fitted to the measured shifts of 7 sites. So few sites make the known error itself unsure, and five of them are complex ions, which we calculated in salts of our own choice."]}, "run_times": {"this_property": ["r²SCAN single point with electric field gradients (19 atoms, 7×7×7 k-mesh): 2.1 min on 4 vCPUs (Intel Xeon).", "r²SCAN single point with electric field gradients on a coarser k-mesh as a check (19 atoms, 6×6×6 k-mesh): 25 s on 4 vCPUs (AMD EPYC).", "r²SCAN single point (19 atoms, 6×6×6 k-mesh): 37 s on 16 vCPUs (Intel Xeon).", "Together these used 20 vCPU-minutes."]}}